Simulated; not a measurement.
{"formula": "Na2Li3CoO4", "space_group": "Pnnm", "property": "relaxed structure and formation energy", "method": {"name": "r²SCAN+U (U = 2.3 eV on Co)", "program": "dft", "known_error": "On oxides and halides with a U in our tests, it missed measured formation enthalpies by 0.03 eV per atom and volumes by 1% on average. Its competing phases and elements may have used any of our builds. Put on one zero, their energies agreed within 0.13 meV per atom in nine of ten, but about one magnetic run in fifty ended in another state."}, "notes": ["A learned potential took the relaxation's first steps, and DFT finished it. No distortion of lower symmetry was looked for, except any that an order of spins or orbitals brings, so the crystal may be unstable against one.", "The hull is built from a list of measured and predicted phases of these elements, in the same method. Most of those were relaxed by a learned potential and then loosely by DFT, which in a few left the potential's cell as it was.", "The energies of the metals with a U, and of O₂, F₂ and Cl₂, each have a shift that is fitted to measured formation enthalpies.", "A label such as Na1 counts that element's sites, in the structure's order.", "The formation energy is relative to bcc Na, bcc Li, Co's fitted energy and O₂'s fitted energy.", "Our list of phases has no other structure of this formula, so none was compared.", "In our tests on oxides, the gap in r²SCAN with a U missed measured ones by 0.5 eV on average, and was about as often too wide as too narrow.", "r²SCAN+U can choose the wrong magnetic order, or give one to a crystal that really has none."], "caution": "Some of these results are doubtful; see the notes after them.", "structure": {"cell": {"a": 7.913, "b": 8.1, "c": 6.524}, "sites": [["Na", "4e", 0, 0, 0.2423], ["Na", "4g", 0.2589, 0.2451, 0], ["Li", "4g", 0.2639, 0.9055, 0], ["Li", "8h", 0.0147, 0.3496, 0.2567], ["Co", "4g", 0.2239, 0.6143, 0], ["O", "4g", 0.0444, 0.774, 0], ["O", "4g", 0.4395, 0.7192, 0], ["O", "8h", 0.1962, 0.5141, 0.2499]], "relaxed_in": "r²SCAN+U (U = 2.3 eV on Co)", "before_relaxation": {"source": "a calculated one from the Materials Project", "space_group": "Pnnm", "cell": {"a": 8.048, "b": 8.243, "c": 6.602}, "sites": [["Na", "4e", 0, 0, 0.2442], ["Na", "4g", 0.2593, 0.2489, 0], ["Li", "4g", 0.264, 0.9071, 0], ["Li", "8h", 0.0142, 0.3504, 0.2547], ["Co", "4g", 0.2245, 0.6176, 0], ["O", "4g", 0.046, 0.7744, 0], ["O", "4g", 0.4378, 0.7206, 0], ["O", "8h", 0.1966, 0.5153, 0.2472]]}}, "values": {"formation_energy_eV_per_atom": -1.746, "energy_above_hull_meV_per_atom": 0, "band_gap_eV": 1.89, "gap_is_direct": true, "least_direct_gap_eV": 1.89, "density_g_per_cm3": 3.01, "volume_Å3_per_atom": 10.45, "magnetic_order": "antiferromagnetic", "kind_of_order_is_decided_in_this_method": true, "net_moment_μB_per_formula_unit": 0.0, "dimensions_of_bonding": 3, "is_polar": false, "nearest_neighbours_Å": {"Co–O": 1.83, "Li–O": 1.88, "Na–O": 2.4}, "neighbours": {"Na1": "6 O (2 at 2.41, 2 at 2.44 and 2 at 2.49 Å) [NaO₆ octahedron, angles 76 to 102°]", "Na2": "6 O at 2.40 to 2.77 Å and 5 Li (2 at 2.68, 2 at 2.69 and 1 at 2.75 Å) [NaO₆ octahedron, uneven bonds, angles 72 to 103°]", "Li1": "4 O (2 at 1.88, 1 at 2.04 and 1 at 2.05 Å) and 1 Co at 2.38 Å [LiO₄ tetrahedron, angles 101 to 120°]", "Li2": "4 O at 1.94 to 2.01 Å [LiO₄ tetrahedron, angles 94 to 119°]", "Co": "4 O (2 at 1.83, 1 at 1.91 and 1 at 1.92 Å) and 1 Li at 2.38 Å [CoO₄ tetrahedron, angles 102 to 125°]", "O1 and O2": "1 Co at 1.91 to 1.92 Å, 3 Li at 1.94 to 2.05 Å and 3 Na at 2.40 to 2.49 Å", "O3": "1 Co at 1.83 Å, 3 Li (1 at 1.88, 1 at 1.96 and 1 at 2.00 Å) and 3 Na (1 at 2.41, 1 at 2.51 and 1 at 2.77 Å)"}, "shortest_distances_of_other_pairs_Å": {"Li–Li": 2.41, "Na–Co": 2.91, "Na–Na": 3.16, "Co–Co": 4.0}, "lowest_mixture_of_other_formulas": [{"formula": "Li2O", "space_group": "Fm-3m", "share_of_atoms": 0.45, "formation_energy_eV_per_atom": -2.031, "structure_is_from": "the Materials Project"}, {"formula": "Na3CoO3", "space_group": "P-1", "share_of_atoms": 0.35, "formation_energy_eV_per_atom": -1.502, "structure_is_from": "the Materials Project"}, {"formula": "NaCoO2", "space_group": "R-3m", "share_of_atoms": 0.2, "formation_energy_eV_per_atom": -1.532, "structure_is_from": "the Materials Project"}], "energy_above_that_mixture_meV_per_atom": 0}, "notes_on_the_results": {"notes": ["Through its 6 O, Na1 shares edges with 6 Na, 4 Li and 2 Co, and corners with 10 Li and 2 Co. Through its 6 O, Na2 shares edges with 4 Na, 5 Li and 1 Co, and corners with 4 Na (Na–O–Na 161°), 8 Li and 4 Co. Through its 4 O, each Li shares edges with 3 Na, 2 Li and 1 Co, and corners with 6 Na, 4 Li (Li–O–Li 110 to 117°) and 2 Co. Through its 4 O, Co shares edges with 3 Na and 3 Li, and corners with 6 Na and 6 Li.", "The relaxed crystal is itself among the listed phases, one from the Materials Project, and the Materials Project or the COD lists a sample in its space group.", "Occupations of the d shells' natural orbitals, out of 1 for each spin, with U = 2.3 eV on Co: Co, majority 1.00 × 2, 0.99 × 3 and minority 0.99, 0.37, 0.24, 0.22 × 2.", "The electrons with a U may settle in several states, and this is the lowest that a search found in this cell.", "The band gap is direct, at a point near k = (0.5, 0, 0.41). Here k is in the reciprocal axes of the conventional cell."]}, "run_times": {"relaxation_and_ground_state": ["The learned potential PET-OMat, first guess at the structure, which DFT may not use (40 atoms): 12 s on 4 vCPUs (AMD EPYC).", "r²SCAN+U single point, 24 runs (spin-polarised): from 10 s (40 atoms, 24 k-points, light settings) to 59 s (40 atoms, 96 k-points) on 16 vCPUs, summing to 9.5 min.", "r²SCAN+U single point (40 atoms, 24 k-points, light settings): 15 s on 4 vCPUs (AMD EPYC).", "r²SCAN+U search for the lowest filling of the orbitals, 2 runs (40 atoms, 8 k-points, spin-polarised, light settings): 42 s to 2.6 min each on 4 vCPUs (AMD EPYC).", "r²SCAN+U relaxation (40 atoms, 24 k-points, spin-polarised, 6 steps): 28 s on 16 vCPUs (AMD EPYC).", "r²SCAN+U single point with band energies, 3 runs (40 atoms, 96 k-points, spin-polarised): from 62 s (bands at 32 k-points) to 75 s (bands at 59 k-points) on 16 vCPUs (AMD EPYC), summing to 3.3 min.", "Together these used 3.8 vCPU-hours."]}}